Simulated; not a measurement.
{"material": "rutile TiO₂ with 1 Ga for Ti and 1 interstitial H in 16 formula units, in the lowest arrangement found, stress-free", "wanted": "its permittivity, soft modes and gap, as a capacitor's dielectric", "series": ["rutile TiO₂ with 1 M for Ti and 1 interstitial H in 16 formula units, in the lowest arrangement found, stress-free: M changes", "rutile TiO₂ with n times 1 Ga for Ti and 1 interstitial H, in the lowest arrangement found, stress-free: the share changes", "rutile TiO₂ with 1 Ga for Ti in 16 formula units, made neutral, in the lowest arrangement found, stress-free: what makes it neutral changes"], "method": "Plane-wave PAW DFT in VASP 6.6.1 (a patched build, r10), at 0 K and without spin, in a neutral periodic cell, Ti₁₅GaHO₃₂. It has a cutoff of 600 eV, mostly the GW potentials, a correction for Pulay stress, and 8 k-points, moved a quarter of a step off Γ. The learned potential PET-MAD relaxed all 10 distinct arrangements of the added and missing atoms. It then searched for distortions from 214 shaken starts, and PBEsol relaxed its lowest 6 minima and went on from the lowest. The arrangements had two searches, of which the second and longer favoured symmetric ones, and replaced the first only if PBEsol put it 3 meV per formula unit lower. Each functional relaxed the atoms and the lattice itself, and went on downhill wherever a vibration at Γ was unstable, alone or with a strain, whose stiffness was taken from the learned potential. So only distortions with this cell's period were tried. Force constants are by central differences: along all 144 directions in PBEsol, and along the soft and polar ones (18 in r²SCAN+rVV10 and 21 in the LDA) in the others, with PBEsol's between the rest. Optical permittivities and Born charges are by perturbation theory, which VASP doesn't have for meta-GGAs. So each permittivity that is labelled r²SCAN+rVV10 has that functional's structure and forces, but PBEsol's optical part and Born charges on that structure. For fields of 1 MV/cm, the atoms are relaxed at fixed strain under the field's forces on their zero-field Born charges, with the symmetry that the field leaves. Gaps are on a finer mesh through Γ. A hybrid's is for the r²SCAN+rVV10 structure, as PBEsol's gap there plus the hybrid's change from it on a coarse mesh. The dielectric-dependent hybrid is PBE0 with its share of exact exchange set to 1 over PBEsol's mean optical permittivity there. In r²SCAN+rVV10 the force on an atom of Ga has a numerical ripple as it crosses the real-space grid. That was measured by sliding the whole crystal rigidly, at one k-point, and taken off the force constants, though some of it remains in the structure and in the values in a field. ", "definitions": "Permittivities are relative and at fixed strain, for one domain with classical ions at 0 K, and have no part from moving walls, hopping defects or carriers. a, b and c are the conventional axes of the ideal rutile structure, as this cell deforms them. Where it shears them, values along a, b and c are along the three perpendicular directions that lie nearest to them. A mean is a third of the trace. A numerical range is for every force constant being 0.1 eV/Å² stiffer or softer, and a permittivity is given as over a value where a direction that carries a dipole is too flat to resolve. The permittivity between two fields is the change in electric displacement over the change in field, each applied to the relaxed cell. An axis's soft mode is the lowest transverse vibration that gives at least a tenth of the ions' permittivity along it, or else the one that gives most. Where several give about a tenth, a slight change in the forces can change which that is. A negative frequency is an imaginary one. A polar distortion is one that allows a polarisation which the ions on their ideal sites wouldn't, and may be only a dopant's off-centring. Shifts are from the nearest ideal sites, less the anions' mean shift. Their polarisation has no part from the electrons, and includes that of the atoms that move around a dopant or vacancy, which isn't ferroelectricity. Space groups hold within 0.012 Å, and coordinations are Hoppe's effective ones. A cell's framework is the bonds of the cations on Ti's sites, up to 1.3 times each one's mean length. The cell counts as its phase while it keeps most of the ideal framework's bonds, gains few others, and keeps roughly its shape, so it may be tilted, distorted, or rebuilt around a dopant.", "known_errors": ["Against measurements, where the first method is judged by marks that were set beforehand. In these checks alone, a cell with any polar distortion counts as having a 1/ε of 0, since none of the measured crystals is ferroelectric.", "1/ε of rutile, anatase, SnO₂ and GeO₂ at room temperature, in r²SCAN+rVV10, PBEsol and the LDA: 7 values are off by a mean 27%, 31% and 21%, or with signs −23%, −31% and −19% (mark 20%). That misses.", "1/ε of rutile, titanates and BaZrO₃ under 50 K, in r²SCAN+rVV10, PBEsol and the LDA: 6 values are off by a mean 32%, 49% and 31%, or with signs −27%, −49% and −2.7% (mark 20%). That misses.", "1/ε between undoped oxides or their axes, in r²SCAN+rVV10, PBEsol and the LDA: 20 changes are off by 23%, 24% and 26% of their mean size (mark 50%); the sign is right in 20, 20 and 20 of 20 (mark 80%). That passes. Scored again afterwards, with each polar cell's own permittivity: 20 changes are off by 24%, 26% and 26% of their mean size; the sign is right in 20, 19 and 20 of 20.", "1/ε with doping or alloying, in rutile, perovskites and MgO, where Al in rutile has only a sign, in r²SCAN+rVV10, PBEsol and the LDA: 7 changes are off by 132%, 122% and 136% of their mean size (mark 50%); the sign is right in 8, 5 and 7 of 10 (mark 80%). That misses. Scored again afterwards, with each polar cell's own permittivity: 7 changes are off by 62%, 72% and 63% of their mean size; the sign is right in 8, 6 and 7 of 10.", "SrTiO₃'s permittivity between ±1 MV/cm at room temperature, from a fit that is probably extrapolated, and which of two directions in rutile a field lowers more, in r²SCAN+rVV10, PBEsol and the LDA: 1 value is off by 39%, 54% and 17%, or with signs 39%, 54% and 17% (mark 30%); the sign is right in 1, 1 and 1 of 1 (mark 100%). That misses.", "Undoped oxides' soft modes at room temperature, in r²SCAN+rVV10, PBEsol and the LDA: 11 values are off by a mean 17%, 27% and 15%, or with signs −14%, −27% and −9% (mark 15%). That misses.", "Undoped oxides' lattice constants at room temperature, in r²SCAN+rVV10, PBEsol and the LDA: 12 values are off by a mean 0.2%, 0.3% and 1.2%, or with signs −0.2%, −0.3% and −1.2% (mark 0.5%). That passes.", "Undoped oxides' optical permittivity, which for the first method is PBEsol's on its structure, in r²SCAN+rVV10, PBEsol and the LDA: 7 values are off by a mean 15%, 16% and 15%, or with signs 15%, 16% and 15% (mark 10%). That misses.", "Undoped oxides' gaps, mostly optical ones, in HSE06, the dielectric-dependent hybrid, r²SCAN+rVV10, PBEsol and the LDA: 18 values are off by a mean 8%, 6%, 29%, 42% and 40%, or with signs −2.6%, 3.0%, −29%, −42% and −40% (mark 10%); 11 changes are off by 38%, 20%, 38%, 48% and 43% of their mean size (mark 50%); the sign is right in 10, 11, 10, 9 and 10 of 11 (mark 80%). That passes.", "Undoped rutile TiO₂ is much too soft here. Its permittivity in r²SCAN+rVV10 is about 270 along a and 440 along c, against a measured 90 and 167 at room temperature, and 115 and 251 at 4 K (Samara and Peercy). So it probably turns polar too readily with strain or dopants. In PBEsol even the stress-free crystal distorts, by its vibration at (½, ½, ¼), which the real one doesn't.", "A ferroelectric cell's permittivity is that of one frozen domain. So a dopant or strain that makes it more polar can lower it here, and yet raise it at room temperature, by bringing the Curie point nearer. No such permittivity has a check against measurements.", "A finer k-mesh moved a soft mode's force constant by up to 0.1 eV/Å² in rutile, anatase and SrTiO₃, which is about 3% of a permittivity of 100, and 30% of one of 1,000. Equivalent axes can differ by as much. Four cases were repeated whole on finer meshes, which moved their gaps by under 1%.", "In the first 63 repeats in Quantum ESPRESSO, with other potentials, PBEsol's 1/ε differed by a median 3%. Soft crystals differed more: KTaO₃'s permittivity was about 330 here and 2,500 there, and BaO's 109 and 75.", "A doped cell is one arrangement, and not an average over them. So the arrangement, and the cell's shape, can decide the sign of a change, and of a trend with the share.", "The learned potential slightly favours polar forms. Of the first 135 cells that were searched again from another seed, two ended lower, by 1 and 4 meV per formula unit. "], "doubts": ["Some of these results are doubtful; see the notes after them."], "static_permittivity_along_a_b_c": {"r²SCAN+rVV10": [158, 134, 285], "PBEsol": [219, 168, 690], "LDA": [135, 108, 231]}, "mean_static_permittivity": {"r²SCAN+rVV10": 193, "PBEsol": 359, "LDA": 158}, "principal_static_permittivities": {"r²SCAN+rVV10": [132, 161, 286], "PBEsol": [160, 224, 690], "LDA": [108, 135, 231]}, "optical_permittivity_along_a_b_c": {"PBEsol on the r²SCAN+rVV10 structure": [6.93, 6.86, 8.24], "PBEsol": [6.87, 6.8, 8.22], "LDA": [7.01, 6.92, 8.29]}, "along c (the most polarisable axis in PBEsol)": {"static_permittivity's_numerical_range": {"r²SCAN+rVV10": [263, 312], "PBEsol": [550, 950], "LDA": [218, 246]}, "permittivity_between_fields_of_±1_MV_per_cm": {"r²SCAN+rVV10": 221, "PBEsol": 292, "LDA": 199}, "polarisation_gained_in_each_field_uC_per_cm2": {"r²SCAN+rVV10": [19.71, 19.32], "PBEsol": [25.44, 26.1], "LDA": [17.54, 17.47]}, "energy_stored_in_each_field_J_per_cm3": {"r²SCAN+rVV10": [8.93, 8.65], "PBEsol": [10.01, 9.62], "LDA": [8.2, 8.14]}}, "soft_mode_along_a_b_c_per_cm": {"r²SCAN+rVV10": [71, 79, 69], "PBEsol": [61, 61, 45], "LDA": [75, 165, 81]}, "its_share_of_the_ions'_permittivity": {"r²SCAN+rVV10": [0.16, 0.13, 0.18], "PBEsol": [0.37, 0.11, 0.64], "LDA": [0.15, 0.18, 0.18]}, "the_cell's_lowest_and_highest_optical_vibration_per_cm": {"PBEsol": [44, 3280]}, "gap_eV": {"r²SCAN+rVV10": 2.32, "PBEsol": 1.97, "LDA": 1.94, "HSE06": 3.5, "dielectric-dependent hybrid": 3.18}, "dielectric-dependent_hybrid's_share_of_exact_exchange": 0.136, "space_group": {"r²SCAN+rVV10": "P1, whose arrangement is itself polar", "PBEsol": "P1, whose arrangement is itself polar", "LDA": "P1, whose arrangement is itself polar"}, "a_b_c_A": {"r²SCAN+rVV10": [4.627, 4.558, 2.954], "PBEsol": [4.637, 4.565, 2.944], "LDA": [4.603, 4.511, 2.923]}, "angles_deg": {"r²SCAN+rVV10": [90.0, 90.0, 90.4], "PBEsol": [90.0, 90.0, 90.4], "LDA": [90.0, 90.0, 90.4]}, "volume_per_formula_unit_A3": {"r²SCAN+rVV10": 31.15, "PBEsol": 31.16, "LDA": 30.35}, "mean_polar_shift_of_Ti_along_a_b_c_A": {"r²SCAN+rVV10": [0.011, 0.005, 0.009], "PBEsol": [0.013, 0.008, 0.011], "LDA": [0.014, 0.003, 0.01]}, "polarisation_of_the_ions'_shifts_by_formal_charges_uC_per_cm2": {"r²SCAN+rVV10": 2.4, "PBEsol": 3.0, "LDA": 2.5}, "what_explains_them_in_r²SCAN+rVV10": {"by_element": {"Ti": {"mean_bond_A": 1.95, "shortest_bond_A": 1.815, "coordination": 5.9, "largest_shift_A": 0.19, "mean_PBEsol_born_charge_along_a_b_c_e": [6.06, 5.94, 7.38]}, "Ga": {"mean_bond_A": 1.975, "shortest_bond_A": 1.947, "coordination": 6.0, "largest_shift_A": 0.06, "mean_PBEsol_born_charge_along_a_b_c_e": [3.91, 3.98, 4.07]}, "O": {"largest_shift_A": 0.21, "mean_PBEsol_born_charge_along_a_b_c_e": [-2.98, -2.93, -3.6]}, "H": {"mean_bond_A": 0.979, "shortest_bond_A": 0.979, "coordination": 1.0, "largest_shift_A": 0.21, "mean_PBEsol_born_charge_along_a_b_c_e": [0.62, 0.71, 0.49]}}, "framework's_bonds": {"ideal": 96, "lost": 0, "new": 0}, "valence_edge": {"over_the_mean_potential_at_the_oxygen_cores_eV": 122.74, "elements'_shares": {"O": 0.97}}, "conduction_edge": {"over_the_mean_potential_at_the_oxygen_cores_eV": 125.06, "elements'_shares": {"Ti": 0.95, "O": 0.05}}}, "changes": {"from": "rutile TiO₂, stress-free", "1000 over the mean static permittivity": {"r²SCAN+rVV10": 2.1, "PBEsol": 0.7, "LDA": 2.2, "methods_agree_on_the_sign": "yes"}, "the permittivity between fields of ±1 MV/cm along the most polarisable axis": {"r²SCAN+rVV10": -83.0, "PBEsol": -123.0, "LDA": -73.0, "methods_agree_on_the_sign": "yes"}, "the gap, in eV": {"r²SCAN+rVV10": 0.11, "PBEsol": 0.1, "LDA": 0.1, "HSE06": 0.1, "dielectric-dependent hybrid": 0.18, "methods_agree_on_the_sign": "yes"}}, "r²SCAN+rVV10_structure": {"cell_A": [[4.611, 4.543, 5.908], [4.612, 4.541, -5.907], [-4.643, 4.573, -5.906]], "fractional_positions": {"Ti": "0.1183 0.3963 0.9740; 0.0015 0.0019 0.0006; 0.3673 0.1318 0.9898; 0.1266 0.8643 0.5118; 0.9952 0.4987 0.4939; 0.3766 0.6253 0.5031; 0.6182 0.3710 0.5001; 0.5211 0.9833 0.5205; 0.8837 0.1257 0.5024; 0.2546 0.7532 0.0041; 0.6228 0.8861 0.9874; 0.5073 0.4998 0.0055; 0.8829 0.6155 0.0151; 0.7519 0.2512 0.9995; 0.7383 0.7574 0.4801", "Ga": "0.2543 0.2479 0.5086", "O": "0.1008 0.0929 0.5082; 0.2247 0.2814 0.6999; 0.4785 0.0279 0.6975; 0.0233 0.4708 0.3035; 0.1024 0.5954 0.0069; 0.2575 0.2114 0.2984; 0.1486 0.1582 0.9931; 0.3512 0.3466 0.0075; 0.6016 0.0960 0.0058; 0.0251 0.9707 0.8050; 0.2750 0.7191 0.8062; 0.1491 0.6543 0.4941; 0.3506 0.8443 0.5072; 0.5251 0.4707 0.8050; 0.2261 0.7812 0.1955; 0.3988 0.4048 0.4928; 0.5994 0.5955 0.5037; 0.7747 0.2203 0.8046; 0.4764 0.5313 0.1956; 0.6446 0.1560 0.4924; 0.8499 0.3450 0.5045; 0.7262 0.2805 0.1957; 0.9807 0.0348 0.1967; 0.7286 0.7769 0.6963; 0.9733 0.5334 0.6898; 0.5243 0.9701 0.3063; 0.4005 0.9062 0.9950; 0.7746 0.7200 0.3021; 0.6506 0.6554 0.9947; 0.8519 0.8460 0.0056; 0.8996 0.4072 0.9920; 0.8985 0.9051 0.4936", "H": "0.1734 0.1452 0.2803"}}, "notes_on_the_results": {"doubts": ["In PBEsol a vibration that carries a dipole is so soft that the static permittivity along c (the most polarisable axis in PBEsol) is uncertain by more than 20%.", "The functionals differ more than twofold on the static permittivity along c (the most polarisable axis in PBEsol).", "In r²SCAN+rVV10 and PBEsol the cell is polar, so its permittivity may be a frozen ferroelectric's, and far from that at room temperature."]}, "run_times": ["a search with the learned potential PET-MAD, 2 runs (49 atoms): 192 to 369 s each on 16 vCPUs (AMD EPYC, Intel Xeon).", "a search with the learned potential PET-MAD, 2 runs (49 atoms): 354 to 439 s each on 32 vCPUs (AMD EPYC).", "PBEsol relaxation in VASP, 12 runs (49 atoms): 291 to 1,363 s each on 32 vCPUs (AMD EPYC, Intel Xeon).", "PBEsol forces on displaced atoms in VASP, 36 runs (49 atoms): 1,151 to 3,064 s each on 32 vCPUs (AMD EPYC, Intel Xeon).", "r²SCAN+rVV10 relaxation in VASP, 4 runs (49 atoms): 580 to 2,311 s each on 32 vCPUs (AMD EPYC).", "PBEsol permittivity and Born charges by perturbation theory in VASP, 3 runs (49 atoms): 2,365 to 4,006 s each on 32 vCPUs (AMD EPYC, Intel Xeon).", "r²SCAN+rVV10 forces on displaced atoms in VASP, 21 runs (49 atoms): 887 to 2,232 s each on 32 vCPUs (AMD EPYC, Intel Xeon).", "r²SCAN+rVV10 forces on a crystal that slides across the grid in VASP, 4 runs (49 atoms): 795 to 4,044 s each on 16 vCPUs (AMD EPYC, Intel Xeon).", "r²SCAN+rVV10 relaxation under constant forces in VASP, 5 runs (49 atoms): 1,160 to 3,300 s each on 32 vCPUs (AMD EPYC, Intel Xeon).", "r²SCAN+rVV10 levels on a fine mesh in VASP (49 atoms): 1,471 s on 32 vCPUs (Intel Xeon).", "PBEsol relaxation under constant forces in VASP, 4 runs (49 atoms): 568 to 1,301 s each on 32 vCPUs (AMD EPYC).", "PBEsol levels on a fine mesh in VASP, 3 runs (49 atoms): 470 to 1,202 s each on 32 vCPUs (AMD EPYC, Intel Xeon).", "LDA relaxation in VASP, 2 runs (49 atoms): 353 to 1,123 s each on 32 vCPUs (AMD EPYC).", "LDA forces on displaced atoms in VASP, 11 runs (49 atoms): 341 to 2,232 s each on 32 vCPUs (AMD EPYC, Intel Xeon).", "LDA permittivity and Born charges by perturbation theory in VASP (49 atoms): 3,035 s on 32 vCPUs (AMD EPYC).", "LDA relaxation under constant forces in VASP, 2 runs (49 atoms): 567 to 957 s each on 32 vCPUs (AMD EPYC, Intel Xeon).", "LDA levels on a fine mesh in VASP (49 atoms): 852 s on 32 vCPUs (AMD EPYC).", "HSE06 single point in VASP, 2 runs (49 atoms): 1,285 to 1,763 s each on 32 vCPUs (AMD EPYC, Intel Xeon).", "dielectric-dependent hybrid single point in VASP (49 atoms): 1,916 s on 32 vCPUs (AMD EPYC)."]}